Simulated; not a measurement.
{"material": "amorphous SiO₂/largely crystalline HfO₂ with an oxide layer of 50% La and 50% Tm", "family": "dipole layers between amorphous silica and largely crystalline hafnia", "design": {"dopant": "La", "codopant": "Tm", "share": 50}, "added_cations_1e14_per_cm2": {"La": 3.63, "Tm": 3.63}, "method": "Learned potentials made this structure. NEP89 quenched the two films, and PET-MAD relaxed them, and then, with every mass set to 25 u, melted the middle of the stack at 5000 K, held it at 3200 K for 4.5 ps, cooled it to 1400 K in 9 ps and then to 100 K, and relaxed it. r²SCAN in our DFT code at 500 eV (PAW, Γ point, dipole correction) then relaxed it for up to 12 steps, towards 0.12 eV/Å. Atoms tagged 0 stayed where the potentials put them, and those tagged 2 moved as one body. The undoped stacks' and crystalline oxides' values were calculated beforehand in our DFT code, with the same PAW files. A threshold shift is the vacuum step of a blank, which is the same stack with a layer of HfO₂, less this stack's. The learned potential is poor for open 4f shells, so it melted Lu in place of Tm, and only the DFT relaxation tells the two apart. There Tm is trivalent, with its 4f electrons held in the core, so their levels are left out of the gap.", "check_against_measurements": "This method missed its check: for six elements, differences between mean shifts were 0.32 V off, where 0.25 was allowed and predicting no change gives 0.44. That supports a large change's direction, and not its size. The other quantities are unchecked. No measured shift was compared for Tm.", "limits": "There is no silicon channel, gate metal or fixed charge, and the layer was put at the interface by hand. The potentials have no explicit long-range electrostatics. PET-MAD's energies favour large dipoles more than r²SCAN's do, so it probably exaggerates differences between layers. The slab's free faces can set its gap. The melt's height is fixed by an assumed volume for each oxide, which the added thickness mostly repeats.", "note": "This is one small glass. Its step scatters from glass to glass by 0.6 to 1.2 V, depending on the layer, so only the mean of many is a prediction. A state's shares are as our DFT code divides it among the atoms, and another division would give other shares.", "caution": "Some of these results are doubtful; see the notes after them.", "zero_of_the_shifts": "The blank only adds HfO₂ to HfO₂, which should shift nothing, yet its vacuum step lies 0.26 ± 0.05 V from that of the stack with no layer, for an unknown cause. So the zero of these shifts is unsure by about that much, and those from the blank were mostly more negative than the measured ones.", "threshold_shift_of_all_cells_V": {"mean": -0.441, "standard_error": 0.075, "cells": 128, "mean_from_the_stack_with_no_layer": -0.177}, "r2SCAN": {"vacuum_step_hafnia_less_silica_eV": -0.147, "slab_gap_eV": 3.882, "highest_filled_state_shares": {"O": 0.96, "Si": 0.01, "Hf": 0.01, "Tm": 0.02, "La": 0.01}, "lowest_empty_state_shares": {"O": 0.67, "Si": 0.26, "Hf": 0.03, "Tm": 0.01, "La": 0.03}, "threshold_shift_V": -1.48, "largest_force_left_eV_per_angstrom": 0.087, "dopants": {"La": {"effective_coordination_number": 4.52, "oxygen_bond_angstrom": 2.386, "share_of_its_oxygens_on_Si": 0.67, "share_of_its_oxygens_on_Hf": 0.44}, "Tm": {"effective_coordination_number": 5.35, "oxygen_bond_angstrom": 2.219, "share_of_its_oxygens_on_Si": 0.33, "share_of_its_oxygens_on_Hf": 0.61}}, "Si_O_Si_bridges": 40, "oxygens_on_one_Si": 16, "O_O_bonds": 0}, "structure_from_the_learned_potentials": {"cell_angstrom": [10.5, 10.5, 29.0], "elements": "O O O Si O Si Si Si O O O O O O Si O Si Si O O O O O O Si O Si O O Si Si Si O Si O O O Si Si O O O O O O O O Si O O O Si O Si O O O O O O Si O Si O Si O Si O Si O Si O O O O O O O Hf O O O O O O Hf Hf Hf O Hf O Hf O O Hf O O O O O O O O O O Hf O O Hf O O O O Hf O Hf Hf O O O O Hf O Hf O O Hf O O O Hf Hf O O Hf Hf Hf Hf O Hf Hf O O Hf O Tm La O O O Tm La La O O O O La O O Tm O Tm O", "tags": "10100011111111100111100011000101010111110011101110101110000000100111000011211211212212221111122212121121122211221111222221211221111121222221222111111111111111111111", "positions_angstrom": [[4.696, 8.413, 13.506], [4.009, 0.845, 5.652], [10.478, 1.53, 10.374], [4.506, 9.771, 5.766], [3.148, 3.468, 6.119], [2.521, 4.906, 6.715], [3.492, 4.938, 9.687], [9.016, 1.865, 9.735], [6.804, 2.734, 13.587], [10.146, 5.534, 10.4], [4.382, 6.227, 18.81], [9.916, 9.505, 13.167], [2.326, 5.613, 10.625], [6.051, 7.533, 11.276], [7.691, 10.009, 16.617], [4.399, 2.02, 8.012], [7.486, 9.611, 5.958], [3.958, 1.936, 9.609], [1.844, 1.707, 12.265], [2.712, 0.931, 9.908], [6.318, 10.09, 12.168], [7.993, 0.663, 5.816], [10.472, 0.589, 6.201], [8.596, 8.468, 5.544], [6.07, 8.448, 12.63], [7.551, 5.794, 9.836], [9.773, 7.464, 6.099], [3.448, 8.718, 5.055], [9.188, 4.302, 8.229], [1.438, 0.918, 10.952], [3.411, 1.947, 6.714], [8.843, 4.812, 9.719], [0.634, 7.739, 5.21], [1.915, 1.103, 17.073], [2.069, 1.305, 7.372], [1.214, 9.839, 11.289], [2.405, 7.807, 16.017], [6.333, 0.394, 10.743], [0.968, 6.483, 10.638], [9.593, 8.691, 10.398], [2.666, 6.396, 6.007], [0.243, 10.16, 8.597], [7.89, 0.935, 10.555], [3.396, 3.379, 10.047], [0.608, 7.309, 12.03], [9.349, 5.873, 6.027], [5.886, 9.838, 9.647], [0.009, 8.879, 11.818], [1.233, 7.617, 9.51], [8.902, 1.745, 8.095], [5.264, 1.597, 10.542], [9.834, 4.478, 6.74], [4.948, 5.428, 10.158], [5.532, 3.273, 14.461], [2.968, 5.008, 16.443], [1.863, 9.152, 6.895], [10.144, 7.732, 7.676], [6.03, 9.548, 5.185], [9.42, 3.087, 5.935], [0.948, 4.583, 6.889], [9.185, 1.55, 6.495], [3.348, 5.159, 8.072], [6.096, 6.547, 10.014], [7.209, 9.273, 7.521], [2.166, 7.961, 5.781], [6.1, 3.578, 15.985], [0.008, 8.587, 9.023], [8.277, 8.524, 16.311], [1.078, 0.036, 7.257], [4.611, 9.432, 7.364], [5.838, 8.989, 8.319], [5.655, 7.423, 8.707], [3.128, 4.087, 19.387], [1.596, 5.221, 14.214], [1.751, 4.325, 23.892], [8.03, 5.297, 14.983], [8.293, 4.635, 19.975], [4.19, 0.816, 23.942], [9.691, 1.051, 18.523], [9.662, 9.557, 19.094], [1.786, 2.578, 21.936], [5.794, 4.311, 20.345], [1.75, 0.824, 23.889], [7.003, 7.819, 23.893], [0.548, 0.926, 20.256], [5.628, 4.319, 22.419], [0.38, 4.321, 22.417], [8.296, 6.068, 23.517], [0.65, 4.409, 20.309], [7.228, 2.793, 19.798], [6.964, 10.036, 18.098], [9.809, 5.925, 19.534], [5.988, 7.977, 20.282], [4.193, 4.318, 23.943], [5.627, 0.817, 22.42], [9.441, 0.82, 23.945], [8.332, 1.022, 19.997], [1.788, 9.569, 21.935], [10.0, 3.145, 13.235], [9.444, 4.32, 23.942], [8.315, 7.346, 19.65], [3.109, 0.947, 19.73], [9.759, 2.572, 22.127], [5.87, 0.605, 20.338], [8.49, 2.704, 18.068], [8.294, 9.567, 23.518], [9.764, 9.573, 22.129], [4.511, 2.567, 22.129], [7.647, 9.391, 19.913], [5.712, 2.457, 18.46], [7.038, 6.07, 21.934], [9.762, 6.07, 22.124], [6.764, 5.332, 17.806], [2.543, 6.016, 19.86], [0.478, 7.624, 20.355], [0.908, 5.515, 16.446], [8.293, 2.569, 23.52], [4.513, 9.566, 22.127], [7.039, 9.564, 21.936], [7.002, 4.322, 23.89], [1.752, 7.818, 23.886], [1.223, 9.431, 19.738], [1.789, 6.066, 21.93], [8.159, 4.262, 16.728], [5.049, 7.009, 16.089], [4.513, 6.067, 22.127], [0.377, 0.823, 22.419], [3.46, 1.572, 17.169], [10.402, 6.842, 15.338], [2.773, 8.16, 19.306], [3.763, 7.77, 17.48], [1.943, 2.57, 19.856], [9.444, 7.818, 23.939], [6.669, 0.011, 15.477], [0.38, 7.819, 22.414], [5.631, 7.817, 22.42], [3.044, 6.067, 23.515], [3.043, 2.569, 23.518], [4.193, 7.817, 23.943], [6.622, 6.098, 19.739], [3.044, 9.566, 23.517], [7.036, 2.568, 21.937], [7.0, 0.818, 23.89], [4.795, 0.691, 18.671], [4.386, 2.064, 14.443], [4.697, 4.28, 17.658], [8.598, 1.547, 13.255], [8.59, 3.332, 10.365], [10.242, 4.015, 15.789], [7.294, 7.927, 13.507], [7.06, 7.092, 15.372], [4.443, 10.379, 15.035], [2.05, 2.914, 14.092], [9.099, 0.39, 16.617], [4.445, 9.61, 17.358], [9.474, 5.554, 17.622], [4.665, 4.575, 13.961], [0.148, 9.028, 15.577], [1.333, 10.203, 17.772], [1.274, 6.117, 18.388], [3.538, 6.222, 14.647], [1.002, 2.198, 17.97], [9.889, 5.145, 13.909], [1.586, 0.888, 15.496]]}, "structure_after_r2SCAN": {"cell_angstrom": [10.5, 10.5, 29.0], "elements": "O O O Si O Si Si Si O O O O O O Si O Si Si O O O O O O Si O Si O O Si Si Si O Si O O O Si Si O O O O O O O O Si O O O Si O Si O O O O O O Si O Si O Si O Si O Si O Si O O O O O O O Hf O O O O O O Hf Hf Hf O Hf O Hf O O Hf O O O O O O O O O O Hf O O Hf O O O O Hf O Hf Hf O O O O Hf O Hf O O Hf O O O Hf Hf O O Hf Hf Hf Hf O Hf Hf O O Hf O Tm La O O O Tm La La O O O O La O O Tm O Tm O", "tags": "10100011111111100111100011000101010111110011101110101110000000100111000011211211212212221111122212121121122211221111222221211221111121222221222111111111111111111111", "positions_angstrom": [[4.65, 8.469, 13.303], [4.009, 0.845, 5.652], [10.495, 1.488, 10.402], [4.506, 9.771, 5.766], [3.148, 3.468, 6.119], [2.521, 4.906, 6.715], [3.511, 4.945, 9.683], [9.046, 1.834, 9.729], [7.168, 2.937, 13.118], [10.155, 5.539, 10.363], [5.0, 6.455, 18.448], [10.014, 9.59, 13.072], [2.323, 5.616, 10.581], [6.174, 7.572, 11.229], [8.228, 10.347, 16.255], [4.399, 2.02, 8.012], [7.486, 9.611, 5.958], [3.974, 1.95, 9.61], [1.87, 1.585, 12.304], [2.738, 0.938, 9.891], [6.255, 10.162, 12.141], [7.993, 0.663, 5.816], [10.472, 0.589, 6.201], [8.596, 8.468, 5.544], [6.087, 8.504, 12.562], [7.55, 5.753, 9.818], [9.773, 7.464, 6.099], [3.448, 8.718, 5.055], [9.188, 4.302, 8.229], [1.485, 0.875, 10.958], [3.411, 1.947, 6.714], [8.848, 4.788, 9.725], [0.634, 7.739, 5.21], [2.566, 1.239, 16.74], [2.069, 1.305, 7.372], [1.276, 9.767, 11.157], [2.792, 7.767, 15.847], [6.353, 0.438, 10.713], [0.978, 6.485, 10.56], [9.586, 8.679, 10.361], [2.666, 6.396, 6.007], [0.243, 10.16, 8.597], [7.911, 0.903, 10.486], [3.406, 3.391, 10.045], [0.587, 7.301, 11.955], [9.349, 5.873, 6.027], [5.873, 9.874, 9.624], [0.032, 8.901, 11.746], [1.255, 7.622, 9.451], [8.902, 1.745, 8.095], [5.296, 1.651, 10.517], [9.834, 4.478, 6.74], [4.946, 5.462, 10.169], [5.997, 3.626, 14.025], [3.443, 4.973, 15.997], [1.863, 9.152, 6.895], [10.144, 7.732, 7.676], [6.03, 9.548, 5.185], [9.42, 3.087, 5.935], [0.948, 4.583, 6.889], [9.185, 1.55, 6.495], [3.348, 5.159, 8.072], [6.122, 6.547, 10.01], [7.209, 9.273, 7.521], [2.166, 7.961, 5.781], [6.577, 3.83, 15.55], [0.015, 8.592, 9.008], [8.697, 8.825, 15.982], [1.078, 0.036, 7.257], [4.611, 9.432, 7.364], [5.838, 8.989, 8.319], [5.655, 7.423, 8.707], [3.781, 4.276, 19.006], [2.082, 5.53, 13.832], [2.401, 4.558, 23.516], [8.592, 5.475, 14.697], [8.91, 4.872, 19.543], [4.84, 1.048, 23.566], [10.301, 1.285, 18.196], [10.274, 9.791, 18.676], [2.436, 2.811, 21.559], [6.436, 4.551, 19.963], [2.4, 1.057, 23.512], [7.653, 8.052, 23.516], [1.186, 1.144, 19.888], [6.278, 4.552, 22.042], [1.029, 4.554, 22.04], [8.946, 6.301, 23.14], [1.287, 4.61, 19.95], [7.796, 2.981, 19.419], [7.527, 10.374, 17.755], [10.457, 6.164, 19.217], [6.628, 8.225, 19.886], [4.843, 4.55, 23.566], [6.277, 1.05, 22.044], [10.09, 1.053, 23.568], [8.972, 1.24, 19.671], [2.438, 9.802, 21.558], [10.419, 3.475, 13.025], [10.093, 4.552, 23.566], [8.951, 7.583, 19.278], [3.76, 1.161, 19.316], [10.409, 2.805, 21.75], [6.499, 0.923, 19.958], [9.088, 2.912, 17.722], [8.944, 9.8, 23.142], [10.414, 9.806, 21.752], [5.161, 2.8, 21.753], [8.285, 9.61, 19.535], [6.304, 2.708, 18.05], [7.688, 6.303, 21.557], [10.412, 6.303, 21.747], [7.435, 5.704, 17.344], [3.226, 6.186, 19.523], [1.079, 7.877, 19.992], [1.554, 5.845, 16.112], [8.943, 2.802, 23.143], [5.162, 9.799, 21.75], [7.689, 9.797, 21.559], [7.652, 4.554, 23.513], [2.402, 8.051, 23.51], [1.87, 9.647, 19.395], [2.439, 6.299, 21.554], [8.938, 4.518, 16.431], [5.444, 7.016, 15.854], [5.163, 6.3, 21.75], [1.027, 1.056, 22.043], [4.117, 1.709, 16.744], [10.841, 7.106, 15.023], [3.42, 8.369, 19.035], [4.278, 8.014, 17.168], [2.603, 2.776, 19.482], [10.094, 8.05, 23.563], [7.277, 0.512, 15.139], [1.03, 8.052, 22.038], [6.281, 8.05, 22.043], [3.694, 6.3, 23.138], [3.692, 2.802, 23.141], [4.842, 8.05, 23.567], [7.255, 6.328, 19.326], [3.694, 9.799, 23.14], [7.686, 2.801, 21.56], [7.65, 1.051, 23.513], [5.465, 0.911, 18.252], [4.739, 2.511, 14.012], [5.27, 4.556, 17.17], [9.026, 1.834, 13.119], [8.654, 3.304, 10.365], [10.87, 4.267, 15.507], [7.269, 8.105, 13.524], [7.516, 7.155, 15.365], [5.02, 10.86, 14.63], [2.294, 3.174, 13.923], [9.686, 0.648, 16.272], [5.06, 9.792, 16.896], [10.149, 5.855, 17.292], [5.34, 5.015, 13.495], [0.624, 9.24, 15.357], [2.047, 10.326, 17.431], [1.945, 6.313, 18.082], [4.038, 6.473, 14.239], [1.658, 2.347, 17.604], [10.38, 5.543, 13.552], [2.184, 1.019, 15.182]]}, "notes_on_the_results": {"known_limit": "Where our DFT code holds a lanthanide's 4f shell in the core, it uses pslibrary's PAW files with an added f projector. That projector was set by agreement with VASP, so a repeat in VASP isn't wholly independent. "}, "run_times": ["melt and quench of 2 cells with the learned potential PET-MAD, 64 runs (164 atoms): 2,121 to 5,505 s each on 4 vCPUs (AMD EPYC, Intel Xeon).", "r²SCAN relaxation in our DFT code, 128 runs (164 atoms): 119 to 1,366 s each on 16 vCPUs (AMD EPYC, Intel Xeon).", "HSE06 single point in our DFT code, 4 runs (164 atoms): 464 to 1,400 s each on 16 vCPUs (AMD EPYC, Intel Xeon)."]}